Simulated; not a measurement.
{"step": "SiI3N(C(CH3)(NCH(CH3)2))(CH(CH3)2)* → SiI2N(C(CH3)(NCH(CH3)2))(CH(CH3)2)* + I*", "face": "CoSi₂(110)", "about": "Part of a network of reactions for the thermal atomic layer deposition of CoSi2 on itself. The slab was cut from the crystal at rev-vdW-DF2's lattice (a = 5.349 Å), and is 7.6 Å thick, with its lowest 60% of atoms held and Co and Si outermost. In rev-vdW-DF2 its surface energy is 16% above that of the lowest face that was tried, (111), at chemical potentials midway between those of the film's equilibria with its two neighbouring solids. In rev-vdW-DF2's tests of this slab with Cl, CO and an adatom, a finer k-mesh than the energies' moved an energy of adsorption by up to 0.03 eV (1.8%), a wider cell (where the site was the same) by 0.02 eV (1.3%), and more held layers by 0.03 eV (1.8%), where the percentages are of those energies' mean size.", "method": "Plane-wave PAW DFT in our DFT code. rev-vdW-DF2 made the structures and vibrations, from starts that learned potentials proposed, and r²SCAN+rVV10, optB88-vdW and RPBE are single points on those structures. optB88-vdW is close kin to rev-vdW-DF2, so their agreement shows little, and RPBE has no dispersion, so it binds large fragments too weakly. A star marks what is adsorbed. Each fragment is alone in its cell on a clean face, where a film that grows is crowded and rough. Energies are electronic, with no zero-point energy unless they say so. The slab is Co40Si80, with its lowest 72 atoms held, in a cell of 1.62 nm² by 27.5 Å, with a dipole correction. Its k-mesh is 2×2 shifted for structures and 2×2 shifted for energies, which are extrapolated from a Gaussian smearing of 0.2 eV. Each energy had a search for lower electronic states. rev-vdW-DF2's also tested for a magnet, and the other methods have spin only where it found one. Wavenumbers are with the slab held still, so by the reduced mass the stretch of a bond to one of its atoms is too low, by up to about half where that atom is much the lighter. Reactants and products are each at their lowest found, and apart, from runs that aren't among those timed here. For a metal complex that any cycle doses, a whole silane, H2, O2, O3 and N2O, that is only among the forms in which it lands from the gas. Free molecules and solids were relaxed in rev-vdW-DF2 too, in cells and meshes of their own, and each method has one cutoff for them and the slab. Atoms count as bonded within 1.22 times the sum of their covalent radii plus 0.1 Å, and hollows of different stacking aren't told apart.", "search": "The learned potential PET-MAD began 18 scans and 40 guesses with the bonds half made, and refined the lowest, which it also tried at 24 other places. Another learned potential climbed from 32 copies of the lowest tops. DFT tried 3 of the lowest paths, and a lower one may exist. Moves between sites and conformers are taken to be faster than the step. One calculator jumped between all these structures, which is the likely cause of any warning on its trajectory's energy.", "known_errors": ["Against 15 barriers of small molecules on Ru, Rh, Ir and NiAl, derived from measurements (three are those of functionals that match molecular beams, one of them RPBE), the mean absolute error was 0.41 eV (46% of the mean size) in rev-vdW-DF2, 0.50 (55%) in r²SCAN+rVV10, 0.35 (39%) in optB88-vdW and 0.16 (18%) in RPBE. On average rev-vdW-DF2 put the 7 from the gas 0.56 eV (77%) too low, the 5 splittings on the surface 0.29 eV (31%) too low and the 3 recombinations 0.28 eV (22%) too high. In rev-vdW-DF2, 29 differences between them of over 0.2 eV (0.87 on average) were 58% off, and 86% had the right sign. So rev-vdW-DF2 missed our pass mark (0.2 eV and 25%, with differences under 50% off and 85% right in sign). RPBE met it. Trends between faces are barely tested. No measured case had a halogen, a precursor or a large ligand, or was on Mo or a silicide.", "A random 162 steps were searched again on PET-MAD alone, about three times as hard and from another seed. In rev-vdW-DF2 its top was over 0.1 eV lower (about 14% of a typical barrier) in 24, and that much higher in 11. Only 10 of the lower ones were converged saddles that lead to the products, and those were at most 0.5 eV lower.", "As a test of the program alone, VASP made r²SCAN+rVV10 single points on the same structures for 1099 steps of smaller fragments without spin. Its barriers differed from our DFT code's by a mean 0.004 eV (0.6% of their mean size), and by at most 0.03."], "outcome": "The top is a saddle that was converged on DFT's forces, with a negative curvature along its mode. DFT relaxations from its two sides gave the structures before and after it. Those could stop at 0.05 eV/Å, so either may be a shelf and no true minimum.", "top_above_the_reactants_eV": {"rev-vdW-DF2": 0.31, "r²SCAN+rVV10": 0.35, "optB88-vdW": 0.36, "RPBE": 0.32, "range": "0.05 eV, 15% of their mean size (0.05 eV without RPBE)"}, "top_above_the_free_molecule_eV": {"rev-vdW-DF2": -0.55, "r²SCAN+rVV10": -0.6, "optB88-vdW": -0.73, "RPBE": 1.22, "range": "1.95 eV, 252% of their mean size (0.18 eV without RPBE)", "signs": "differ, but only by RPBE's"}, "reaction_energy_eV": {"rev-vdW-DF2": -2.02, "r²SCAN+rVV10": -2.32, "optB88-vdW": -1.86, "RPBE": -1.18, "range": "1.14 eV, 62% of their mean size (0.46 eV without RPBE)", "signs": "agree"}, "rates": {"about": "By transition-state theory, at kT/h over the highest in free energy of the top and the two sides, with no tunnelling, diffusion or count of equivalent paths. Where two fragments meet, a constant is per site, and is to be multiplied by both coverages. The adsorbate's atoms vibrate harmonically on a rigid slab, with imaginary modes and those under 50 cm⁻¹ raised to that, which understates the entropy of what is loosely bound.", "°C": [200, 300, 400], "forward": {"rev-vdW-DF2_zero_point_change_to_the_top_eV": -0.03, "rev-vdW-DF2_prefactor_over_the_top_at_300_°C_per_s": "1.5e+13", "log10_rate_constant_per_s": {"rev-vdW-DF2": [10.2, 10.7, 11.1], "r²SCAN+rVV10": [9.7, 10.4, 10.8], "optB88-vdW": [9.5, 10.2, 10.7], "RPBE": [10.1, 10.6, 11.1], "range": [0.7, 0.5, 0.4], "range_without_RPBE": [0.7, 0.5, 0.4]}}, "backward": {"rev-vdW-DF2_zero_point_change_to_the_top_eV": -0.04, "rev-vdW-DF2_prefactor_over_the_top_at_300_°C_per_s": "9.3e+13", "log10_rate_constant_per_s": {"rev-vdW-DF2": [-10.4, -6.1, -3.1], "r²SCAN+rVV10": [-14.1, -9.2, -5.7], "optB88-vdW": [-9.4, -5.2, -2.3], "RPBE": [-1.6, 1.2, 3.1], "range": [12.5, 10.4, 8.8], "range_without_RPBE": [4.7, 4.0, 3.4]}}, "from_the_gas": {"about": "Of an ideal gas that is trapped at every collision, and then either leaves or takes this step, on 15 sites a nm².", "collisions_per_site_and_s_at_10_Pa": [3400.0, 3100.0, 2900.0], "log10_chance_per_collision": {"rev-vdW-DF2": [-0.4, -1.1, -1.7], "r²SCAN+rVV10": [-0.2, -0.7, -1.3], "optB88-vdW": [0.0, -0.1, -0.5], "RPBE": [-19.0, -16.6, -14.9], "range": [19.0, 16.5, 14.4], "range_without_RPBE": [0.4, 1.0, 1.2]}}}, "in_rev-vdW-DF2": {"apart": {"SiI3N(C(CH3)(NCH(CH3)2))(CH(CH3)2)*": "I to 1 Co (×2)", "SiI2N(C(CH3)(NCH(CH3)2))(CH(CH3)2)*": "N to 1 Si; Si to 1 Co and 1 Si; I to 1 Co", "I*": "I to 1 Co and 1 Si"}, "along_the_path": {"before": {"eV_against_the_top_on_the_structures_mesh": -0.32, "parting_Si28–I29_Å": 2.54, "bonded": "I to 1 Co (×2)"}, "top": {"eV_against_the_top_on_the_structures_mesh": 0.0, "parting_Si28–I29_Å": 2.99, "bonded": "I to 1 Co and 1 Si (×2)"}, "after": {"eV_against_the_top_on_the_structures_mesh": -1.88, "parting_Si28–I29_Å": 6.49, "bonded": "Si to 1 Co and 1 Si; I to 1 Co and 1 Si (×2)"}}, "at_the_top": {"bonds_to_the_slab_Å": {"I29–Co(s)": [2.63], "I29–Si(s)": [2.83], "I30–Co(s)": [2.61], "I30–Si(s)": [3.01]}, "own_bonds_Å": {"C1–C5": 1.5, "C5–N6": 1.27, "N6–C7": 1.46, "C7–C9": 1.53, "C7–C13": 1.53, "C5–N17": 1.46, "N17–C18": 1.5, "C18–C20": 1.53, "C18–C24": 1.52, "N17–Si28": 1.72, "Si28–I29": 2.99, "Si28–I30": 2.89, "Si28–I31": 2.52}, "bader_charge_e": -0.26, "bader_charges_e": {"C1": 0.03, "C5": 0.99, "N6": -1.11, "C7": 0.36, "C9": 0.03, "C13": 0.03, "N17": -1.43, "C18": 0.31, "C20": 0.02, "C24": 0.02, "Si28": 1.34, "I29": -0.2, "I30": -0.23, "I31": -0.43}, "work_function_eV": {"clean": 5.1, "with_it": 4.94}, "d_band_centre_of_the_bonded_atoms_when_clean_eV": -1.15, "largest_move_of_a_slab_atom_Å": 0.25, "wavenumbers_cm-1": "33i 14 23 28 31 34 43 49 51 63 68 83 94 102 104 109 122 140 151 167 186 199 216 221 238 260 284 298 347 351 366 427 444 461 482 583 589 631 818 838 887 900 908 914 931 933 948 1025 1030 1094 1096 1109 1120 1136 1154 1162 1296 1303 1307 1339 1340 1348 1350 1360 1369 1416 1419 1424 1426 1428 1433 1436 1444 1449 1456 1648 2860 2875 2936 2938 2939 2942 2950 3000 3005 3006 3008 3009 3014 3018 3023 3025 3056", "structure_Å": "C1 0.00 0.00 6.82; H2 -0.23 1.07 6.69; H3 1.06 -0.07 7.08; H4 -0.62 -0.39 7.64; C5 -0.29 -0.77 5.56; N6 -1.29 -1.55 5.52; C7 -1.68 -2.32 4.34; H8 -1.05 -2.07 3.46; C9 -3.14 -1.99 4.01; H10 -3.27 -0.92 3.76; H11 -3.78 -2.22 4.87; H12 -3.47 -2.58 3.15; C13 -1.53 -3.81 4.66; H14 -2.19 -4.07 5.50; H15 -1.82 -4.41 3.78; H16 -0.50 -4.06 4.93; N17 0.62 -0.52 4.45; C18 0.45 0.76 3.68; H19 0.83 0.55 2.67; C20 1.29 1.91 4.26; H21 2.34 1.60 4.38; H22 0.91 2.25 5.23; H23 1.27 2.76 3.56; C24 -1.02 1.15 3.56; H25 -1.47 1.35 4.54; H26 -1.09 2.07 2.95; H27 -1.60 0.37 3.05; Si28 1.93 -1.55 4.04; I29 4.03 -0.32 2.29; I30 1.51 -3.83 2.31; I31 2.48 -2.91 6.08; Co(s) 2.74 0.08 0.03; Si(s) 4.96 0.96 -0.05; Co(s) 0.57 -2.99 0.02; Si(s) 0.49 -5.34 -0.08"}}, "notes": ["SiI3N(C(CH3)(NCH(CH3)2))(CH(CH3)2)* is taken as it lands from the gas, with no full bond from its Si to the slab. A form with one may be much lower, and may be the one in which it lands on another face.", "Whatever has over nine atoms other than H is in a wider cell than the rest. Each energy is taken against its own cell's clean slab.", "Past the top further bonds part, to give SiIN(C(CH3)(NCH(CH3)2))(CH(CH3)2)* + 2 I*, so the path doesn't end at the equation's products, and any backward rate follows only from detailed balance.", "In RPBE the reactant lies above the free molecule at this structure, so that method's rates here mean little."], "run_times": ["a search for a fragment's poses with the learned potential PET-MAD (151 atoms): 2,513 s on 16 vCPUs (Intel Xeon).", "a search for a step's saddles with the learned potential PET-MAD (151 atoms): 3,475 s on 16 vCPUs (Intel Xeon).", "rev-vdW-DF2 search for a saddle and its ends in our DFT code, with the learned potential PET-MAD choosing the steps, 2 runs (151 atoms): 2,210 to 3,602 s each on 16 vCPUs (AMD EPYC, Intel Xeon).", "rev-vdW-DF2 relaxation of a slab in our DFT code (120 atoms): 55 s on 16 vCPUs (AMD EPYC).", "rev-vdW-DF2 single point on a slab in our DFT code, with a search for lower electronic states, 3 runs (120 to 151 atoms): 70 to 843 s each on 16 vCPUs (AMD EPYC, Intel Xeon).", "r²SCAN+rVV10 single point on a slab in our DFT code, with a search for lower electronic states, 2 runs (120 to 151 atoms): 239 to 303 s each on 16 vCPUs (AMD EPYC).", "optB88-vdW single point on a slab in our DFT code, with a search for lower electronic states, 2 runs (120 to 151 atoms): 33 to 103 s each on 16 vCPUs (AMD EPYC, Intel Xeon).", "RPBE single point on a slab in our DFT code, with a search for lower electronic states, 2 runs (120 to 151 atoms): 49 to 114 s each on 16 vCPUs (AMD EPYC, Intel Xeon).", "searches for saddles and their ends with a learned potential, and not DFT (151 atoms): 45 s on one shared H100.", "rev-vdW-DF2 force constants of an adsorbate by finite differences in our DFT code, 6 runs (151 atoms): 792 to 3,448 s each on 16 vCPUs (AMD EPYC, Intel Xeon)."]}